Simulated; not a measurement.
{"step": "Mo(CH3)Cl4* → MoCl4* + CH3*", "face": "Mo(111)", "about": "Part of a network of reactions for the thermal atomic layer deposition of Mo on itself. The slab was cut from the crystal at rev-vdW-DF2's lattice (a = 3.149 Å), and is 9.7 Å thick, with its lowest 50% of atoms held. In rev-vdW-DF2 its surface energy is 8% above that of the lowest face that was tried, (110). In rev-vdW-DF2's tests of this slab with Cl, CO and an adatom, a finer k-mesh than the energies' moved an energy of adsorption by up to 0.03 eV (1.5%), a wider cell (where the site was the same) by 0.010 eV (0.6%), and more held layers by 0.06 eV (3.7%), where the percentages are of those energies' mean size.", "method": "Plane-wave PAW DFT in our DFT code. rev-vdW-DF2 made the structures and vibrations, from starts that learned potentials proposed, and r²SCAN+rVV10, optB88-vdW and RPBE are single points on those structures. optB88-vdW is close kin to rev-vdW-DF2, so their agreement shows little, and RPBE has no dispersion, so it binds large fragments too weakly. A star marks what is adsorbed. Each fragment is alone in its cell on a clean face, where a film that grows is crowded and rough. Energies are electronic, with no zero-point energy unless they say so. The slab is Mo84, with its lowest 42 atoms held, in a cell of 1.20 nm² by 27.5 Å, with a dipole correction. Its k-mesh is 2×2 shifted for structures and 3×3 shifted for energies, which are extrapolated from a Gaussian smearing of 0.2 eV. Each energy had a search for lower electronic states. rev-vdW-DF2's also tested for a magnet, and the other methods have spin only where it found one. Wavenumbers are with the slab held still, so by the reduced mass the stretch of a bond to one of its atoms is too low, by up to about half where that atom is much the lighter. Reactants and products are each at their lowest found, and apart, from runs that aren't among those timed here. For a metal complex that any cycle doses, a whole silane, H2, O2, O3 and N2O, that is only among the forms in which it lands from the gas. Atoms count as bonded within 1.22 times the sum of their covalent radii plus 0.1 Å, and hollows of different stacking aren't told apart.", "search": "The learned potential PET-MAD began 36 scans and 80 guesses with the bonds half made, and refined the lowest. Another learned potential climbed from 32 copies of the lowest tops. DFT tried 4 of the lowest paths, and a lower one may exist. Moves between sites and conformers are taken to be faster than the step. One calculator jumped between all these structures, which is the likely cause of any warning on its trajectory's energy.", "known_errors": ["Against 15 barriers of small molecules on Ru, Rh, Ir and NiAl, derived from measurements (three are those of functionals that match molecular beams, one of them RPBE), the mean absolute error was 0.41 eV (46% of the mean size) in rev-vdW-DF2, 0.50 (55%) in r²SCAN+rVV10, 0.35 (39%) in optB88-vdW and 0.16 (18%) in RPBE. On average rev-vdW-DF2 put the 7 from the gas 0.56 eV (77%) too low, the 5 splittings on the surface 0.29 eV (31%) too low and the 3 recombinations 0.28 eV (22%) too high. In rev-vdW-DF2, 29 differences between them of over 0.2 eV (0.87 on average) were 58% off, and 86% had the right sign. So rev-vdW-DF2 missed our pass mark (0.2 eV and 25%, with differences under 50% off and 85% right in sign). RPBE met it. Trends between faces are barely tested. No measured case had a halogen, a precursor or a large ligand, or was on Mo or a silicide.", "In all 26 whole reactions that were checked against tabulated enthalpies (of metal halides, carbonyls and RuO₄), all four methods put the way from the gaseous precursor to the film too far uphill, by a mean 1.6 to 1.9 eV a molecule (47% to 57% of the mean size). Their spread doesn't show this error, and how it's shared among the steps is unknown.", "A random 162 steps were searched again on PET-MAD alone, about three times as hard and from another seed. In rev-vdW-DF2 its top was over 0.1 eV lower (about 14% of a typical barrier) in 24, and that much higher in 11. Only 10 of the lower ones were converged saddles that lead to the products, and those were at most 0.5 eV lower.", "As a test of the program alone, VASP made r²SCAN+rVV10 single points on the same structures for 1099 steps of smaller fragments without spin. Its barriers differed from our DFT code's by a mean 0.004 eV (0.6% of their mean size), and by at most 0.03."], "outcome": "On the lowest proposed path DFT couldn't converge this step's saddle, so the barrier is only an estimate, which may be too high or too low. The top is no stationary point: DFT relaxed it with its reacting coordinates held where PET-MAD's path was highest, and with springs on any other bond within the adsorbate that was about to part. ", "reaction_energy_eV": {"rev-vdW-DF2": 0.09, "r²SCAN+rVV10": 0.07, "optB88-vdW": -0.01, "RPBE": 0.0, "range": "0.10 eV, of values near zero (0.10 eV without RPBE)", "signs": "too near zero to tell"}, "in_rev-vdW-DF2": {"apart": {"Mo(CH3)Cl4*": "Mo to 6 Mo; Cl to 1 Mo (×2); Cl to 2 Mo (×2)", "MoCl4*": "Mo to 4 Mo; Cl to 1 Mo (×3); Cl to 3 Mo", "CH3*": "C to 3 Mo"}, "at_the_top": {"bonds_to_the_slab_Å": {"Mo1–Mo(s)": [2.63, 2.64, 2.84, 2.87, 3.02, 3.11, 3.2], "Cl6–Mo(s)": [2.46, 2.55, 2.82], "Cl7–Mo(s)": [2.35], "Cl8–Mo(s)": [2.47, 2.53], "Cl9–Mo(s)": [2.5, 2.55]}, "own_bonds_Å": {"Mo1–C2": 2.3, "C2–H3": 1.09, "C2–H4": 1.1, "C2–H5": 1.1, "Mo1–Cl6": 2.88, "Mo1–Cl7": 2.73, "Mo1–Cl8": 2.87, "Mo1–Cl9": 2.86}, "bader_charge_e": -1.99, "bader_charges_e": {"Mo1": 0.66, "C2": -0.3, "H3": 0.01, "H4": -0.02, "H5": -0.0, "Cl6": -0.59, "Cl7": -0.55, "Cl8": -0.59, "Cl9": -0.6}, "work_function_eV": {"clean": 4.27, "with_it": 4.67}, "d_band_centre_of_the_bonded_atoms_when_clean_eV": -0.16, "largest_move_of_a_slab_atom_Å": 0.18, "wavenumbers_cm-1": "123i 89i 21i 76 94 103 108 134 147 159 163 167 228 243 254 269 287 315 373 598 676 1110 1380 1398 2916 3002 3054", "structure_Å": "Mo1 0.00 0.00 1.08; C2 1.01 0.11 3.14; H3 0.91 -0.85 3.66; H4 2.08 0.39 3.08; H5 0.47 0.89 3.69; Cl6 1.51 -2.39 1.59; Cl7 -1.58 -1.72 2.48; Cl8 1.03 2.61 1.66; Cl9 -2.42 1.36 1.79; Mo(s) -0.15 0.07 -1.56; Mo(s) -2.66 0.55 -0.61; Mo(s) 0.64 -2.35 -0.70; Mo(s) 1.58 2.02 -0.67; Mo(s) -0.97 2.52 0.12; Mo(s) 2.42 -0.49 0.15; Mo(s) -1.87 -1.94 0.16; Mo(s) 1.56 -4.75 0.04"}}, "notes": ["Past the top further bonds part, to give MoCl* + CH3* + 3 Cl*, so the path doesn't end at the equation's products, and any backward rate follows only from detailed balance.", "In rev-vdW-DF2, r²SCAN+rVV10, optB88-vdW the top lies below the reactants or the products, so the barrier is at least the rise to the higher of those."], "run_times": ["a search for a fragment's poses with the learned potential PET-MAD (93 atoms): 842 s on 16 vCPUs (Intel Xeon).", "a search for a step's saddles with the learned potential PET-MAD (93 atoms): 3,274 s on 16 vCPUs (Intel Xeon).", "rev-vdW-DF2 search for a saddle and its ends in our DFT code, with the learned potential PET-MAD choosing the steps (93 atoms): 9,874 s on 16 vCPUs (Intel Xeon).", "rev-vdW-DF2 relaxation of a slab in our DFT code (84 atoms): 71 s on 16 vCPUs (Intel Xeon).", "rev-vdW-DF2 single point on a slab in our DFT code, with a search for lower electronic states, 2 runs (84 atoms): 73 to 595 s each on 16 vCPUs (AMD EPYC, Intel Xeon).", "r²SCAN+rVV10 single point on a slab in our DFT code, with a search for lower electronic states, 2 runs (84 to 93 atoms): 220 to 362 s each on 16 vCPUs (AMD EPYC, Intel Xeon).", "optB88-vdW single point on a slab in our DFT code, with a search for lower electronic states, 2 runs (84 to 93 atoms): 70 to 96 s each on 16 vCPUs (AMD EPYC).", "RPBE single point on a slab in our DFT code, with a search for lower electronic states, 2 runs (84 to 93 atoms): 80 to 112 s each on 16 vCPUs (AMD EPYC).", "searches for saddles and their ends with a learned potential, and not DFT (93 atoms): 45 s on one shared H100.", "a run of our DFT code that needed more memory (93 atoms): 494 s on 16 vCPUs (AMD EPYC).", "rev-vdW-DF2 single point on a slab in our DFT code, with a search for lower electronic states (93 atoms): 429 s on 32 vCPUs (AMD EPYC).", "rev-vdW-DF2 force constants of an adsorbate by finite differences in our DFT code, 2 runs (93 atoms): 640 to 1,437 s each on 16 vCPUs (AMD EPYC, Intel Xeon)."]}